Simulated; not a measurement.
{"formula": "NiCo3O8", "space_group": "R-3m", "property": "band gap", "method": {"name": "HSE06, without phonons or spin–orbit coupling", "program": "dft", "known_error": "In our tests on 44 magnetic insulators of 3d metals, HSE06 missed the measured gap, mostly an edge of absorption, by 0.7 eV on average, and was usually too wide."}, "notes": ["Whether the gap is direct is judged in the zone of the magnetic cell, which is twice as large as the crystal's primitive cell and folds its bands.", "If this gap lies between the filled and the empty d levels of Ni, HSE06 may overstate it, since in pyrite it sets such levels over 1 eV farther apart than GW does (Zhang and Jiang, 2021, Front. Chem. 9, 747972).", "The remaining notes are on the crystal's structure and ground state.", "r²SCAN+U+rVV10 can choose the wrong magnetic order, or give one to a crystal that really has none."], "caution": "The crystal's structure or ground state is in some doubt; see the notes after the results.", "structure": {"cell": {"a": 5.595, "c": 13.104}, "sites": [["Ni", "3a", 0, 0, 0], ["Co", "9e", 0.5, 0, 0], ["O", "6c", 0, 0, 0.2627], ["O", "18h", 0.1657, 0.8343, 0.0712]], "relaxed_in": "r²SCAN+U+rVV10 (U = 2.4 eV on Ni and 2.3 eV on Co)", "starting_structure": "a calculated one from the Materials Project"}, "values": {"band_gap_eV": 2.16, "gap_type": "indirect", "least_direct_gap_eV": 2.34, "sizes_of_the_largest_moments_within_atomic_spheres_μB": {"Co": 1.04}}, "ground_state": {"method": "r²SCAN+U+rVV10", "program": "dft", "energy_above_hull_meV_per_atom": 189, "band_gap_eV": 1.34, "magnetic_order": "antiferromagnetic"}, "notes_on_the_results": {"notes": ["The remaining notes are on the crystal's structure and ground state.", "In its magnetic order, a distortion strains the crystal by up to 0.4%, which is averaged out in the structure that is given."]}, "run_times": {"this_property": ["HSE06 single point with band energies (24 atoms, 30 k-points, bands at 8 k-points, spin-polarised): 1.9 min on 16 vCPUs (AMD EPYC)."]}}